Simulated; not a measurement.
{"formula": "YbTe", "space_group": "Fm-3m", "property": "plasma frequency and Fermi velocity", "method": {"name": "r²SCAN+rVV10", "program": "The DFT code and BoltzTraP2 26.3.1", "known_error": "In our tests on 28 metals, its plasma frequencies missed the measured ones by 13% in the median and were mostly too high, most of all in the magnets Fe and FeSn, at 1.7 and 2.6 times the measured."}, "notes": ["BoltzTraP2 interpolated the bands from 120 irreducible k-points. The sums over the Fermi surface are at 300 K, without spin–orbit coupling. The plasma frequency is Drude's, unscreened. All electrons are taken to have one mean free path λ, which isn't calculated. Correlations that make electrons heavier are left out.", "r²SCAN+rVV10 puts ytterbium's filled 4f states too high, so the real crystal may be a semiconductor, with no Fermi surface.", "The remaining notes are on the crystal's structure and ground state.", "r²SCAN binds trivalent Yb too weakly, by about 0.6 eV for each Yb atom beyond its usual error, and divalent YbCl₂ by 0.4, in our tests against measurement."], "caution": "Some of these results are doubtful; see the notes after them.", "structure": {"cell": {"a": 6.226}, "sites": [["Yb", "4a", 0, 0, 0], ["Te", "4b", 0.5, 0.5, 0.5]], "relaxed_in": "r²SCAN+rVV10", "starting_structure": "a measured one from the Crystallography Open Database"}, "values": {"plasma_frequency_eV": 1.24, "rms_fermi_velocity_1e5_m_per_s": 2.17, "resistivity_times_mean_free_path_1e-16_ohm_m2": 92.8}, "measured": ["The measured band gap is 1.8 eV, from the 4f states to the 5d bands, at an unstated temperature, taken here to be of the form with space group Fm-3m (quoted by Baral et al., Amrit Research Journal, 2025).", "A measured gap includes the effects of vibrations and of spin–orbit coupling, which usually narrow it, and an optical one is lower again by the exciton's binding. Where the gap is indirect, a value that isn't said to be direct or indirect may be the lowest direct gap."], "ground_state": {"method": "r²SCAN+rVV10", "program": "dft", "energy_above_hull_meV_per_atom": 0, "magnetic_order": "none"}, "notes_on_the_results": {"notes": ["A gap has been measured in this crystal, though the bands that are used here have none. So it may really be no metal, and the results hold only for the calculated state.", "On their own k-mesh, these sums have 0.38 states per eV and atom at the Fermi level.", "The remaining notes are on the crystal's structure and ground state.", "Its volume ends 6% smaller than in the measured structure from which it began, which is beyond the usual error.", "r²SCAN puts ytterbium's filled 4f states too high, which often closes a gap. In that functional the crystal's electrons nearly fill whole bands, so the real one may well be a semiconductor.", "Spin–orbit coupling takes the ground state's density of states at the Fermi level from 0.44 to 3.28 per eV per atom. So large a change may come from a sharp peak, and is then unreliable."]}, "run_times": {"this_property": ["r²SCAN+rVV10 single point with band energies, 3 runs (2 atoms, 9×9×9 k-mesh): from 5 s (bands at 56 k-points) to 8 s (bands at 320 k-points) on 4 vCPUs (AMD EPYC), summing to 19 s.", "BoltzTraP2, band interpolation and Boltzmann transport, 2 runs (2 atoms, 8 bands): 26 s (120 irreducible k-points) and 29 s (56 irreducible k-points) on 4 vCPUs (AMD EPYC).", "Together these used 4.9 vCPU-minutes."]}}